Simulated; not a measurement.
{"formula": "SrSc(PO4)2", "space_group": "C2/m", "property": "relaxed structure and formation energy", "method": {"name": "r²SCAN", "program": "dft", "known_error": "On oxides and halides in our tests, it missed measured formation enthalpies by 0.07 eV per atom and volumes by 1% on average. Its competing phases and elements may have used any of our builds. Put on one zero, their energies agreed within 0.13 meV per atom in nine of ten, but about one magnetic run in fifty ended in another state."}, "notes": ["A learned potential took the relaxation's first steps, and DFT finished it. No distortion of lower symmetry was looked for, except any that an order of spins or orbitals brings, so the crystal may be unstable against one.", "The hull is built from a list of measured and predicted phases of these elements, in the same method. Most of those were relaxed by a learned potential and then loosely by DFT, which in a few left the potential's cell as it was.", "In our tests the cohesive energies of 22 transition metals missed by 0.4 eV per atom on average, and a compound carries its elements' errors in proportion.", "The states at the Fermi level are averaged over about 0.1 eV.", "A label such as O1 counts that element's sites, in the structure's order.", "Through its 6 O, Sr shares edges with 2 Sc, and corners with 6 P. Through its 6 O, Sc shares edges with 2 Sr, and corners with 6 P. Through its 4 O, P shares corners with 3 Sr and 3 Sc.", "Our list of phases has no other structure of this formula, so none was compared.", "r²SCAN can give a metal moments that are too large, or that the real one lacks, and can choose the wrong order."], "caution": "Some of these results are doubtful; see the notes after them.", "structure": {"cell": {"a": 8.433, "b": 5.341, "c": 7.395, "beta": 90.85}, "sites": [["Sr", "2a", 0, 0, 0], ["Sc", "2c", 0, 0, 0.5], ["P", "4i", 0.3592, 0, 0.7286], ["O", "4i", 0.2303, 0, 0.5834], ["O", "4i", 0.2957, 0, 0.923], ["O", "8j", 0.0376, 0.2634, 0.2906]], "relaxed_in": "r²SCAN", "before_relaxation": {"source": "a calculated one from the Alexandria database", "space_group": "C2/m", "cell": {"a": 8.548, "b": 5.376, "c": 7.512, "beta": 90.62}, "sites": [["Sr", "2a", 0, 0, 0], ["Sc", "2c", 0, 0, 0.5], ["P", "4i", 0.3562, 0, 0.7297], ["O", "4i", 0.2273, 0, 0.5863], ["O", "4i", 0.2932, 0, 0.9221], ["O", "8j", 0.0408, 0.2632, 0.2918]]}}, "values": {"formation_energy_eV_per_atom": -2.851, "energy_above_hull_meV_per_atom": 118, "cohesive_energy_eV_per_atom": 5.79, "band_gap_eV": 0.0, "states_at_fermi_level_per_eV_per_atom": 0.29, "unenhanced_sommerfeld_coefficient_mJ_per_K2_per_mol_of_atoms": 0.68, "density_g_per_cm3": 3.22, "volume_Å3_per_atom": 13.88, "magnetic_order": "ferromagnetic", "kind_of_order_is_decided_in_this_method": true, "net_moment_μB_per_formula_unit": 1.0, "dimensions_of_bonding": 3, "is_polar": false, "nearest_neighbours_Å": {"P–O": 1.52, "Sc–O": 2.03, "Sr–O": 2.57}, "neighbours": {"Sr": "6 O (2 at 2.57 and 4 at 2.58 Å) [4 more O at 3.22 Å]", "Sc": "6 O (2 at 2.03 and 4 at 2.12 Å) [ScO₆ octahedron, angles 83 to 97°]", "P": "4 O (1 at 1.52 and 3 at 1.54 Å)", "O1": "1 P at 1.52 Å and 1 Sc at 2.03 Å (P–O–Sc 153°)", "O2": "1 P at 1.54 Å and 1 Sr at 2.57 Å", "O3": "1 P at 1.54 Å, 1 Sc at 2.12 Å (P–O–Sc 135°) and 1 Sr at 2.58 Å"}, "shortest_distances_of_other_pairs_Å": {"Sr–Sc": 3.7}, "lowest_mixture_of_other_formulas": [{"formula": "ScPO4", "space_group": "I4_1/amd", "share_of_atoms": 0.5, "formation_energy_eV_per_atom": -3.164, "structure_is_from": "the Materials Project"}, {"formula": "Sr2P2O7", "space_group": "Pnma", "share_of_atoms": 0.458, "formation_energy_eV_per_atom": -3.023, "structure_is_from": "the Materials Project"}, {"formula": "O2", "space_group": "C2/m", "share_of_atoms": 0.042, "formation_energy_eV_per_atom": -0.028, "structure_is_from": "the Materials Project"}], "energy_above_that_mixture_meV_per_atom": 118}, "notes_on_the_results": {"notes": ["The formation energy is relative to fcc Sr (ferromagnetic in r²SCAN, unlike the real metal; the moments lower that metal by about 8 meV per Sr atom), hcp Sc (ferromagnetic in r²SCAN, unlike the real metal; the moments lower that metal by about 40 meV per Sc atom), black P (measured enthalpies usually start from red P or else from white P, which lies higher) and O₂ molecules.", "Its Fermi level lies about 0.4 eV below a gap of about 5.0 eV, with 1 hole between them for every 12 atoms. The crystal's carriers and moments are those of holes in its anions' p bands. A functional without exact exchange spreads such holes too far, and so can a hybrid on the same symmetric structure. A real crystal would probably trap them, on single anions or in bonds between two, and not be a magnetic metal."]}, "run_times": {"relaxation_and_ground_state": ["The learned potential PET-MAD, first guess at the structure, which DFT may not use (12 atoms): 13 s on 4 vCPUs (AMD EPYC).", "r²SCAN single point, 2 runs (12 atoms): 11 s (63 k-points, spin-polarised) and 11 s (180 k-points, light settings) on 4 vCPUs (AMD EPYC).", "r²SCAN single point, 19 runs: from 6 s (12 atoms, 196 k-points, spin-polarised, light settings) to 42 s (48 atoms, 64 k-points, spin-polarised, light settings) on 16 vCPUs (AMD EPYC), summing to 5.5 min.", "r²SCAN relaxation, 2 runs (12 atoms, 240 k-points, 8 steps): 15 s and 22 s (spin-polarised) on 16 vCPUs (AMD EPYC).", "r²SCAN single point with band energies, 2 runs (12 atoms, 576 k-points, spin-polarised): 18 s (bands at 35 k-points) and 29 s (bands at 369 k-points) on 16 vCPUs (AMD EPYC).", "Together these used 1.9 vCPU-hours."]}}